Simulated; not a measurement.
{"formula": "Zn2TiF8", "space_group": "C2/m", "property": "dielectric response", "method": {"name": "r²SCAN perturbation theory, at 0 K", "program": "dft", "known_error": "In our tests against measurements, in r²SCAN, electronic permittivities under 5, in transition metals' compounds, were typically 10% off (4 crystals), and static ones under 20 were 4% off (85, mostly measured at room temperature)."}, "notes": ["The indices and the reflectance, at normal incidence, hold well below the gap and above the vibrations, and the polarisability is by Clausius and Mossotti's relation. A single permittivity is a mean over directions, and the single index and the reflectance follow from the mean electronic permittivity. The principal indices are listed lowest first, and the birefringence is their spread.", "Tensors have x along a and y in the plane of a and b, and a Born tensor is that of the atom at its site's listed position, with a row for each direction of the field. An element's sites are numbered in the structure's order.", "The listed frequencies are harmonic, at Γ and transverse, with each degenerate set given once. Stability away from Γ wasn't calculated.", "The remaining notes are on the crystal's structure and ground state.", "The gap of a halide in r²SCAN is typically 25 to 35% too narrow, by our tests."], "values": {"static_permittivity": 10.9, "electronic_permittivity": 2.63, "ionic_permittivity": 8.23, "refractive_index": 1.62, "principal_refractive_indices": [1.582, 1.633, 1.651], "birefringence": 0.069, "reflectance_below_the_gap": 0.056, "electronic_polarisability_Å3_per_formula_unit": 10.9, "static_permittivity_tensor": [[6.93, 0, -0.62], [0, 10.8, 0], [-0.62, 0, 14.9]], "electronic_permittivity_tensor": [[2.65, 0, -0.04], [0, 2.73, 0], [-0.04, 0, 2.51]], "born_charges_e": [{"site": "Zn", "mean": 2.49, "tensor": [[2.5, 0, -0.02], [0, 2.61, 0], [-0.21, 0, 2.36]]}, {"site": "Ti", "mean": 4.7, "tensor": [[4.84, 0, -0.26], [0, 5.06, 0], [0.1, 0, 4.19]]}, {"site": "F1", "mean": -1.24, "tensor": [[-2.17, 0, 0.63], [0, -0.57, 0], [0.58, 0, -0.97]]}, {"site": "F2", "mean": -1.15, "tensor": [[-1.05, 0, 0.03], [0, -0.8, 0], [0.15, 0, -1.59]]}, {"site": "F3", "mean": -1.22, "tensor": [[-0.85, -0.5, -0.25], [-0.54, -1.88, -0.55], [-0.29, -0.53, -0.95]]}], "infrared_active_frequencies_cm-1": [80, 159, 166, 171, 212, 242, 263, 288, 296, 314, 326, 390, 535, 559, 570], "permittivity_that_each_adds": [2.74, 0.71, 0.79, 0.6, 0.76, 0.76, 0.03, 0.28, 0.01, 0.11, 0.17, 0.2, 0.36, 0.42, 0.29], "other_optical_frequencies_cm-1": [84, 118, 124, 132, 192, 231, 252, 280, 292, 319, 368, 375, 475, 478, 641], "highest_polar_longitudinal_frequency_cm-1": 704}, "structure": {"cell": {"a": 9.083, "b": 6.737, "c": 4.235, "beta": 92.5}, "sites": [["Zn", "4i", 0.3784, 0, 0.7343], ["Ti", "2a", 0, 0, 0], ["F", "4i", 0.164, 0, 0.7459], ["F", "4i", 0.4006, 0, 0.2475], ["F", "8j", 0.0971, 0.1995, 0.2355]], "relaxed_in": "r²SCAN", "starting_structure": "a calculated one from the Alexandria database"}, "ground_state": {"method": "r²SCAN", "program": "dft", "energy_above_hull_meV_per_atom": 59, "magnetic_order": "none"}, "notes_on_the_results": {"notes": ["Of the 8.23 that the ions add to the mean permittivity, 2.74 comes from the vibration at 80 cm⁻¹ (kinetic energy 53% Zn, 34% F and 13% Ti), 0.79 from that at 166 cm⁻¹ (87% F) and 0.76 from that at 242 cm⁻¹ (88% F). The polar vibrations' mean frequency, weighted by what each adds and taken over inverse squares, is 122 cm⁻¹.", "The lowest optical vibration's kinetic energy is 53% Zn, 34% F and 13% Ti, and the highest one's 99% F.", "The structure's symmetry forbids piezoelectricity."]}, "run_times": {"this_property": ["r²SCAN DFPT Γ-point phonons, permittivity and Born charges with their ground state (11 atoms, 80 k-points, further k-points of its own for the field's response): 26 s on 16 vCPUs (Intel Xeon)."]}}